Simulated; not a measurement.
{"formula": "Hf6MnTe2", "space_group": "P-62m", "property": "relaxed structure and formation energy", "method": {"name": "r²SCAN", "program": "dft", "known_error": "On magnetic metals in our tests, it missed measured formation enthalpies by 0.08 eV per atom and volumes by 2% on average. Its competing phases and elements may have used any of our builds. Put on one zero, their energies agreed within 0.13 meV per atom in nine of ten, but about one magnetic run in fifty ended in another state."}, "notes": ["A learned potential took the relaxation's first steps, and DFT finished it. No distortion of lower symmetry was looked for, except any that an order of spins or orbitals brings, so the crystal may be unstable against one.", "The values with spin–orbit coupling rest on a further run, with no atom moved and the spins started along c. All the others leave it out.", "The hull is built from a list of measured and predicted phases of these elements, in the same method. Most of those were relaxed by a learned potential and then loosely by DFT, which in a few left the potential's cell as it was.", "In our tests the cohesive energies of 22 transition metals missed by 0.4 eV per atom on average, and a compound carries its elements' errors in proportion.", "The states at the Fermi level are averaged over about 0.1 eV.", "A label such as Hf1 counts that element's sites, in the structure's order.", "The formation energy is relative to hcp Hf, antiferromagnetic δ-Mn (lower in r²SCAN than its usual form) and trigonal Te.", "Our list of phases has no other structure of this formula, so none was compared.", "r²SCAN can give a metal moments that are too large, or that the real one lacks, and can choose the wrong order."], "values": {"formation_energy_eV_per_atom": -0.385, "energy_above_hull_meV_per_atom": 35, "cohesive_energy_eV_per_atom": 5.49, "band_gap_eV": 0.0, "states_at_fermi_level_per_eV_per_atom": 0.49, "unenhanced_sommerfeld_coefficient_mJ_per_K2_per_mol_of_atoms": 1.16, "density_g_per_cm3": 12.34, "volume_Å3_per_atom": 20.65, "magnetic_order": "ferromagnetic", "kind_of_order_is_decided_in_this_method": true, "net_moment_μB_per_formula_unit": 2.19, "formation_energy_with_spin_orbit_eV_per_atom": -0.383, "band_gap_with_spin_orbit_eV": 0.0, "states_at_fermi_level_with_spin_orbit_per_eV_per_atom": 0.51, "dimensions_of_bonding": 3, "is_polar": false, "nearest_neighbours_Å": {"Hf–Mn": 2.59, "Hf–Te": 2.97}, "neighbours": {"Hf1": "4 Te at 2.97 Å, 1 Mn at 3.08 Å and 8 Hf (4 at 3.24, 2 at 3.30 and 2 at 3.63 Å)", "Hf2": "2 Mn at 2.59 Å (89° apart), 2 Te at 2.98 Å and 10 Hf at 3.20 to 3.63 Å", "Mn": "9 Hf (6 at 2.59 and 3 at 3.08 Å)", "Te": "9 Hf (6 at 2.97 and 3 at 2.98 Å)"}, "shortest_distances_of_other_pairs_Å": {"Mn–Mn": 3.63}, "lowest_mixture_of_other_formulas": [{"formula": "Hf3Te2", "space_group": "I4/mmm", "share_of_atoms": 0.556, "formation_energy_eV_per_atom": -0.698, "structure_is_from": "the Materials Project"}, {"formula": "Hf", "share_of_atoms": 0.278}, {"formula": "HfMn2", "space_group": "P6_3/mmc", "share_of_atoms": 0.167, "formation_energy_eV_per_atom": -0.192, "structure_is_from": "the Materials Project"}], "energy_above_that_mixture_meV_per_atom": 35}, "structure": {"cell": {"a": 7.687, "c": 3.632}, "sites": [["Hf", "3f", 0.4013, 0, 0], ["Hf", "3g", 0.7595, 0, 0.5], ["Mn", "1a", 0, 0, 0], ["Te", "2d", "1/3", "2/3", 0.5]], "relaxed_in": "r²SCAN", "before_relaxation": {"source": "a calculated one from the Open Quantum Materials Database", "space_group": "P-62m", "cell": {"a": 7.783, "c": 3.537}, "sites": [["Hf", "3f", 0.3946, 0, 0], ["Hf", "3g", 0.7579, 0, 0.5], ["Mn", "1a", 0, 0, 0], ["Te", "2d", "1/3", "2/3", 0.5]]}}, "notes_on_the_results": {"notes": ["Through its 4 Te, Hf1 shares edges with 8 Hf, and corners with 16 Hf (Hf–Te–Hf 66 to 142°). Through its 2 Te, Hf2 shares edges with 2 Hf, and corners with 12 Hf (Hf–Te–Hf 66 to 142°). That count leaves out Mn.", "The relaxed crystal is itself among the listed phases, one built by analogy with a form of Zr₆MnTe₂."]}, "run_times": {"relaxation_and_ground_state": ["The learned potential PET-OMat, first guess at the structure, which DFT may not use (9 atoms): 6 s on 4 vCPUs (AMD EPYC).", "r²SCAN single point, 14 runs (9 atoms): from 15 s (63 k-points, spin-polarised) to 66 s (672 k-points, spin-polarised) on 4 vCPUs (AMD EPYC), summing to 9.2 min.", "r²SCAN single point, 11 runs (spin-polarised): from 25 s (18 atoms, 150 k-points, light settings) to 4.6 min (36 atoms, 144 k-points, light settings) on 16 vCPUs (AMD EPYC), summing to 16 min.", "r²SCAN relaxation (9 atoms, 275 k-points, spin-polarised, 7 steps): 33 s on 16 vCPUs (AMD EPYC).", "r²SCAN single point (18 atoms, 240 k-points, spin-polarised): 17 min on 16 vCPUs (AMD EPYC).", "r²SCAN single point with band energies (9 atoms, 672 k-points, bands at 132 k-points, spin-polarised): 37 s on 16 vCPUs (AMD EPYC).", "r²SCAN single point with density of states (9 atoms, 128 k-points, 1,024-point k-mesh for the density of states, spin-polarised): 18 s on 16 vCPUs (AMD EPYC).", "r²SCAN+SOC single point with density of states (9 atoms, 128 k-points, 1,024-point k-mesh for the density of states): 55 s on 16 vCPUs (AMD EPYC).", "Together these used 10 vCPU-hours."]}}